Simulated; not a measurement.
{"material": "amorphous SiO₂/largely crystalline HfO₂ with an oxide layer of 75% V and 25% Dy", "family": "dipole layers between amorphous silica and largely crystalline hafnia", "design": {"dopant": "V", "codopant": "Dy", "share": 25}, "added_cations_1e14_per_cm2": {"Dy": 1.81, "V": 5.44}, "method": "Learned potentials made this structure. NEP89 quenched the two films, and PET-MAD relaxed them, and then, with every mass set to 25 u, melted the middle of the stack at 5000 K, held it at 3200 K for 4.5 ps, cooled it to 1400 K in 9 ps and then to 100 K, and relaxed it. r²SCAN in our DFT code at 500 eV (PAW, Γ point, dipole correction) then relaxed it for up to 12 steps, towards 0.12 eV/Å. Atoms tagged 0 stayed where the potentials put them, and those tagged 2 moved as one body. The undoped stacks' and crystalline oxides' values were calculated beforehand in our DFT code, with the same PAW files. A threshold shift is the vacuum step of a blank, which is the same stack with a layer of HfO₂, less this stack's. The learned potential is poor for open 4f shells, so it melted Y in place of Dy, and only the DFT relaxation tells the two apart. There Dy is trivalent, with its 4f electrons held in the core, so their levels are left out of the gap.", "check_against_measurements": "This method missed its check: for six elements, differences between mean shifts were 0.32 V off, where 0.25 was allowed and predicting no change gives 0.44. That supports a large change's direction, and not its size. The other quantities are unchecked. Measured with Dy alone, in other stacks: about −0.25 V from a 1 nm cap, of which an unknown share reached the interface (Van Elshocht et al., Journal of Vacuum Science and Technology B 27, 209, 2009). No measured shift was compared for V.", "limits": "There is no silicon channel, gate metal or fixed charge, and the layer was put at the interface by hand. The potentials have no explicit long-range electrostatics. PET-MAD's energies favour large dipoles more than r²SCAN's do, so it probably exaggerates differences between layers. The slab's free faces can set its gap. The melt's height is fixed by an assumed volume for each oxide, which the added thickness mostly repeats.", "note": "This is one small glass. Its step scatters from glass to glass by 0.6 to 1.2 V, depending on the layer, so only the mean of many is a prediction. A state's shares are as our DFT code divides it among the atoms, and another division would give other shares.", "caution": "Some of these results are doubtful; see the notes after them.", "zero_of_the_shifts": "The blank only adds HfO₂ to HfO₂, which should shift nothing, yet its vacuum step lies 0.26 ± 0.05 V from that of the stack with no layer, for an unknown cause. So the zero of these shifts is unsure by about that much, and those from the blank were mostly more negative than the measured ones. This layer's mean shift is negative from the blank and positive from the stack with no layer, so the calculation doesn't show which way it moves a threshold.", "threshold_shift_of_all_cells_V": {"mean": -0.246, "standard_error": 0.07, "cells": 124, "mean_from_the_stack_with_no_layer": 0.017}, "r2SCAN": {"vacuum_step_hafnia_less_silica_eV": -0.935, "slab_gap_eV": 2.293, "highest_filled_state_shares": {"Si": 0.0, "O": 0.96, "Hf": 0.01, "V": 0.02, "Dy": 0.01}, "lowest_empty_state_shares": {"Si": 0.0, "O": 0.24, "Hf": 0.02, "V": 0.73, "Dy": 0.0}, "threshold_shift_V": -0.438, "largest_force_left_eV_per_angstrom": 0.154, "dopants": {"Dy": {"effective_coordination_number": 5.02, "oxygen_bond_angstrom": 2.261, "share_of_its_oxygens_on_Si": 0.42, "share_of_its_oxygens_on_Hf": 0.17}, "V": {"effective_coordination_number": 3.82, "oxygen_bond_angstrom": 1.728, "share_of_its_oxygens_on_Si": 0.16, "share_of_its_oxygens_on_Hf": 0.52}}, "Si_O_Si_bridges": 45, "oxygens_on_one_Si": 6, "O_O_bonds": 0}, "structure_from_the_learned_potentials": {"cell_angstrom": [10.5, 10.5, 30.0], "elements": "Si Si Si O Si O Si O O O O Si Si Si Si O O Si O Si Si O O Si O Si O O Si O O Si O Si O Si Si O Si Si Si O O O O O O O O Si O O O O Si O O O O O O O O O O O O O O O O O O Hf Hf O O O O O O O O O Hf O O O O O O O O Hf O O O Hf O Hf O O Hf O Hf Hf Hf O O O Hf O O Hf Hf O O Hf O O Hf Hf O O O Hf Hf O O Hf Hf O Hf O O O O Hf Hf O O Hf O O O V O O O Dy O O O V Dy V O O O V O V O O O V O O O O", "tags": "10111100011101110101110110100110100001000111000001010100100100000101011121111211211122212221211122121122112222222211222211212111121121211212122111111111111111111111111111", "positions_angstrom": [[2.652, 6.215, 11.749], [4.583, 10.281, 6.355], [5.505, 5.947, 11.285], [4.524, 7.239, 16.277], [9.427, 9.096, 12.013], [8.387, 3.82, 10.306], [7.96, 3.932, 8.74], [3.571, 0.845, 5.597], [2.392, 4.998, 7.859], [8.944, 0.979, 10.022], [5.705, 6.771, 9.895], [8.301, 6.415, 12.034], [2.43, 1.911, 6.114], [3.227, 1.232, 11.801], [5.371, 2.783, 10.651], [3.069, 0.799, 10.213], [4.439, 0.126, 7.958], [1.398, 3.461, 12.77], [9.932, 1.533, 7.613], [9.107, 3.702, 11.747], [8.022, 1.14, 11.358], [4.226, 6.368, 12.162], [4.771, 2.489, 9.135], [4.119, 9.65, 14.109], [5.676, 4.349, 10.911], [3.667, 1.329, 8.759], [2.912, 6.199, 10.105], [2.744, 3.464, 5.685], [8.448, 7.494, 6.911], [8.879, 7.743, 12.758], [3.681, 0.071, 12.824], [3.612, 7.319, 6.642], [5.966, 5.798, 14.774], [7.721, 10.218, 6.173], [0.664, 5.128, 5.993], [2.115, 6.365, 8.69], [6.062, 6.389, 8.38], [8.636, 2.258, 12.396], [2.249, 4.91, 6.234], [8.604, 1.15, 8.467], [9.87, 1.815, 6.009], [2.315, 4.729, 12.414], [9.956, 8.727, 10.525], [8.756, 6.472, 10.465], [9.361, 3.34, 5.672], [0.924, 1.578, 5.544], [7.606, 2.42, 8.282], [9.434, 7.773, 8.189], [8.337, 8.736, 5.871], [9.855, 7.358, 9.66], [4.711, 6.505, 7.52], [4.309, 2.421, 11.803], [7.852, 10.403, 7.786], [8.199, 10.19, 12.057], [9.651, 4.77, 6.415], [9.295, 4.494, 7.988], [0.638, 6.464, 9.35], [6.132, 10.405, 5.828], [3.072, 6.178, 5.585], [8.781, 4.997, 12.656], [4.128, 8.732, 6.055], [7.008, 7.414, 7.605], [8.808, 6.131, 6.081], [6.715, 4.896, 8.37], [2.352, 7.602, 7.651], [0.151, 9.681, 12.875], [8.712, 0.802, 5.43], [1.614, 7.33, 12.269], [2.51, 1.845, 7.741], [6.569, 1.688, 10.916], [6.724, 6.449, 12.2], [0.194, 3.604, 11.694], [8.728, 1.707, 24.497], [3.159, 6.951, 20.433], [8.621, 0.038, 20.382], [5.906, 8.938, 17.862], [1.895, 3.653, 18.532], [8.697, 3.458, 22.542], [4.613, 3.369, 19.049], [2.069, 1.666, 20.281], [1.043, 8.693, 24.57], [7.729, 0.633, 18.54], [7.337, 5.177, 20.736], [8.534, 1.679, 15.872], [4.852, 5.195, 23.027], [8.731, 8.699, 24.506], [8.695, 10.446, 22.55], [2.04, 5.135, 20.659], [5.972, 3.448, 22.73], [3.482, 1.7, 24.509], [8.7, 6.957, 22.541], [4.596, 1.663, 20.933], [0.727, 6.951, 22.741], [3.198, 3.444, 20.414], [0.488, 5.324, 16.944], [9.846, 5.222, 20.894], [3.483, 8.69, 24.497], [7.441, 6.948, 24.123], [10.201, 10.449, 18.988], [10.108, 5.203, 23.028], [2.085, 8.867, 20.441], [0.958, 3.247, 14.365], [7.436, 3.453, 24.123], [3.448, 6.929, 22.549], [8.437, 6.912, 20.458], [3.313, 0.007, 20.383], [10.108, 8.698, 23.04], [3.442, 10.452, 22.552], [3.443, 3.439, 22.543], [3.481, 5.186, 24.503], [10.108, 1.701, 23.035], [1.041, 1.701, 24.565], [1.038, 5.201, 24.561], [7.439, 10.45, 24.131], [1.737, 3.729, 16.386], [1.801, 6.906, 18.922], [0.72, 3.451, 22.744], [2.192, 10.446, 24.14], [6.292, 8.696, 24.554], [0.721, 10.448, 22.757], [8.478, 3.427, 20.458], [5.854, 5.067, 19.229], [6.287, 5.199, 24.552], [7.031, 6.836, 18.924], [8.728, 5.207, 24.494], [0.589, 5.216, 19.198], [5.979, 1.801, 19.197], [1.102, 9.758, 15.029], [7.138, 3.456, 18.918], [2.191, 6.942, 24.134], [0.54, 8.556, 19.107], [4.639, 8.754, 20.761], [4.851, 1.7, 23.033], [9.812, 8.673, 20.845], [6.289, 1.706, 24.556], [9.864, 1.698, 20.846], [7.295, 8.831, 20.344], [4.859, 8.694, 23.03], [0.583, 1.792, 18.857], [5.967, 10.45, 22.746], [7.308, 1.643, 20.756], [2.192, 3.447, 24.132], [5.973, 6.945, 22.732], [4.545, 5.163, 20.901], [4.526, 0.364, 18.789], [10.277, 6.903, 16.295], [4.611, 6.89, 19.077], [9.901, 3.455, 18.994], [7.723, 9.72, 16.052], [6.527, 7.894, 15.536], [5.613, 5.012, 17.247], [5.605, 9.146, 14.087], [0.551, 7.164, 14.726], [1.301, 8.515, 13.889], [10.425, 1.175, 14.904], [3.617, 0.604, 17.152], [3.023, 8.428, 14.051], [3.812, 10.327, 15.603], [0.208, 8.33, 17.069], [7.468, 0.698, 16.757], [1.914, 1.932, 12.446], [5.907, 8.197, 19.28], [3.224, 4.71, 15.633], [5.865, 1.328, 16.942], [2.236, 0.048, 18.074], [4.759, 5.626, 15.907], [0.597, 2.001, 16.791], [8.666, 6.882, 16.024], [9.768, 6.879, 18.961], [3.22, 2.141, 16.761]]}, "structure_after_r2SCAN": {"cell_angstrom": [10.5, 10.5, 30.0], "elements": "Si Si Si O Si O Si O O O O Si Si Si Si O O Si O Si Si O O Si O Si O O Si O O Si O Si O Si Si O Si Si Si O O O O O O O O Si O O O O Si O O O O O O O O O O O O O O O O O O Hf Hf O O O O O O O O O Hf O O O O O O O O Hf O O O Hf O Hf O O Hf O Hf Hf Hf O O O Hf O O Hf Hf O O Hf O O Hf Hf O O O Hf Hf O O Hf Hf O Hf O O O O Hf Hf O O Hf O O O V O O O Dy O O O V Dy V O O O V O V O O O V O O O O", "tags": "10111100011101110101110110100110100001000111000001010100100100000101011121111211211122212221211122121122112222222211222211212111121121211212122111111111111111111111111111", "positions_angstrom": [[2.714, 6.194, 11.659], [4.583, 10.281, 6.355], [5.549, 5.911, 11.28], [5.079, 7.076, 15.671], [9.456, 9.093, 12.032], [8.348, 3.828, 10.305], [7.96, 3.932, 8.74], [3.571, 0.845, 5.597], [2.392, 4.998, 7.859], [8.954, 0.967, 10.015], [5.734, 6.747, 9.902], [8.384, 6.373, 11.95], [2.43, 1.911, 6.114], [3.208, 1.137, 11.723], [5.371, 2.745, 10.664], [3.042, 0.745, 10.147], [4.439, 0.126, 7.958], [1.442, 3.429, 12.558], [9.932, 1.533, 7.613], [9.148, 3.668, 11.691], [8.039, 1.115, 11.354], [4.273, 6.337, 12.142], [4.771, 2.489, 9.135], [4.272, 9.421, 13.796], [5.69, 4.309, 10.951], [3.667, 1.329, 8.759], [2.998, 6.226, 10.036], [2.744, 3.464, 5.685], [8.448, 7.494, 6.911], [8.887, 7.705, 12.747], [3.592, -0.09, 12.671], [3.612, 7.319, 6.642], [6.23, 5.292, 14.272], [7.721, 10.218, 6.173], [0.664, 5.128, 5.993], [2.115, 6.365, 8.69], [6.062, 6.389, 8.38], [8.705, 2.235, 12.356], [2.249, 4.91, 6.234], [8.604, 1.15, 8.467], [9.87, 1.815, 6.009], [2.386, 4.662, 12.183], [9.99, 8.714, 10.548], [8.784, 6.462, 10.398], [9.361, 3.34, 5.672], [0.924, 1.578, 5.544], [7.606, 2.42, 8.282], [9.434, 7.773, 8.189], [8.337, 8.736, 5.871], [9.891, 7.378, 9.645], [4.711, 6.505, 7.52], [4.294, 2.325, 11.783], [7.852, 10.403, 7.786], [8.212, 10.159, 12.037], [9.651, 4.77, 6.415], [9.295, 4.494, 7.988], [0.661, 6.462, 9.37], [6.132, 10.405, 5.828], [3.072, 6.178, 5.585], [8.864, 4.979, 12.601], [4.128, 8.732, 6.055], [7.008, 7.414, 7.605], [8.808, 6.131, 6.081], [6.715, 4.896, 8.37], [2.352, 7.602, 7.651], [0.155, 9.653, 12.923], [8.712, 0.802, 5.43], [1.648, 7.295, 12.128], [2.51, 1.845, 7.741], [6.583, 1.668, 10.933], [6.802, 6.482, 12.147], [0.225, 3.585, 11.499], [9.114, 1.572, 24.032], [3.53, 6.828, 19.975], [8.952, -0.117, 19.927], [6.157, 8.87, 17.574], [2.282, 3.512, 18.129], [9.084, 3.323, 22.078], [4.99, 3.229, 18.589], [2.443, 1.567, 19.917], [1.43, 8.558, 24.106], [7.998, 0.35, 18.077], [7.73, 5.029, 20.288], [8.804, 1.246, 15.461], [5.238, 5.061, 22.562], [9.118, 8.565, 24.042], [9.081, 10.312, 22.086], [2.443, 5.024, 20.218], [6.358, 3.314, 22.266], [3.868, 1.565, 24.044], [9.087, 6.823, 22.077], [4.994, 1.543, 20.481], [1.114, 6.817, 22.277], [3.594, 3.325, 19.967], [0.784, 5.187, 16.594], [10.237, 5.13, 20.427], [3.87, 8.556, 24.032], [7.828, 6.814, 23.659], [10.532, 10.338, 18.585], [10.494, 5.069, 22.564], [2.479, 8.741, 20.015], [1.04, 3.268, 14.135], [7.823, 3.318, 23.658], [3.835, 6.794, 22.084], [8.809, 6.758, 19.971], [3.65, -0.09, 19.939], [10.494, 8.564, 22.575], [3.829, 10.318, 22.088], [3.83, 3.305, 22.079], [3.868, 5.052, 24.038], [10.495, 1.566, 22.571], [1.427, 1.567, 24.101], [1.425, 5.067, 24.096], [7.826, 10.316, 23.666], [2.001, 3.631, 16.02], [2.142, 6.806, 18.476], [1.106, 3.316, 22.28], [2.579, 10.312, 23.676], [6.679, 8.562, 24.09], [1.108, 10.314, 22.292], [8.862, 3.28, 19.998], [6.245, 4.931, 18.785], [6.673, 5.065, 24.088], [7.397, 6.687, 18.47], [9.115, 5.073, 24.029], [0.984, 5.071, 18.774], [6.348, 1.671, 18.749], [1.458, 9.685, 14.881], [7.523, 3.304, 18.462], [2.578, 6.808, 23.669], [0.924, 8.478, 18.69], [5.024, 8.609, 20.311], [5.238, 1.566, 22.568], [10.213, 8.478, 20.363], [6.676, 1.571, 24.091], [10.235, 1.563, 20.398], [7.696, 8.652, 19.932], [5.246, 8.56, 22.566], [0.966, 1.64, 18.473], [6.353, 10.315, 22.282], [7.697, 1.495, 20.284], [2.578, 3.312, 23.667], [6.36, 6.811, 22.268], [4.948, 5.017, 20.448], [4.865, 0.275, 18.378], [10.375, 6.802, 16.254], [4.957, 6.724, 18.608], [10.292, 3.322, 18.57], [7.712, 9.361, 15.563], [6.87, 7.538, 14.535], [5.952, 4.815, 16.809], [5.742, 8.996, 13.458], [0.755, 7.096, 14.642], [1.494, 8.378, 13.807], [10.745, 1.025, 14.537], [3.978, 0.489, 16.756], [3.223, 8.167, 13.884], [4.156, 10.068, 15.309], [0.263, 8.382, 16.73], [7.651, 0.338, 16.305], [1.874, 1.844, 12.321], [6.245, 8.038, 18.9], [3.501, 4.6, 15.255], [6.114, 1.147, 16.484], [2.574, -0.04, 17.772], [5.1, 5.396, 15.475], [0.93, 1.864, 16.422], [8.839, 6.696, 15.74], [10.11, 6.695, 18.371], [3.531, 1.976, 16.271]]}, "notes_on_the_results": {"known_limit": "Where our DFT code holds a lanthanide's 4f shell in the core, it uses pslibrary's PAW files with an added f projector. That projector was set by agreement with VASP, so a repeat in VASP isn't wholly independent. "}, "run_times": ["melt and quench of 2 cells with the learned potential PET-MAD, 64 runs (170 atoms): 2,067 to 5,485 s each on 4 vCPUs (AMD EPYC, Intel Xeon).", "r²SCAN relaxation in our DFT code, 127 runs (170 atoms): 118 to 1,572 s each on 16 vCPUs (AMD EPYC, Intel Xeon).", "HSE06 single point in our DFT code, 4 runs (170 atoms): 917 to 1,765 s each on 16 vCPUs (AMD EPYC, Intel Xeon)."]}